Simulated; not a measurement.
{"formula": "CaHfZrIr2", "space_group": "I-4m2", "property": "Bader charges", "method": {"name": "r²SCAN, with Bader's analysis of the density", "program": "our DFT code", "known_error": "In our tests on over 100 crystals, our DFT code's and VASP's mean charges of an element differed by 0.01 e in the median, and by about 0.3 e at most, in perchlorates, where our DFT code's match a calculation with all the electrons."}, "notes": ["A Bader charge is not an oxidation state: in a salt it's usually smaller, and in an alloy it also counts how the atoms share the space.", "Our own script averages the atoms' charges, and gives any maximum of the density on a bond between two like atoms of a non-metal or metalloid to those atoms.", "Electrons between the atoms, as in an electride, count as an atom's unless the density has a maximum there.", "The values leave out spin–orbit coupling."], "values": {"mean_charges_e": {"Ca": 1.42, "Hf": 1.45, "Zr": 1.48, "Ir": -2.17}, "mean_basin_volumes_Å3": {"Ca": 14.6, "Hf": 16.0, "Zr": 15.4, "Ir": 32.4}}, "structure": {"cell": {"a": 4.478, "c": 11.058}, "sites": [["Ca", "2a", 0, 0, 0], ["Hf", "2c", 0, 0.5, 0.25], ["Zr", "2d", 0, 0.5, 0.75], ["Ir", "4e", 0, 0, 0.3838]], "relaxed_in": "r²SCAN", "starting_structure": "a calculated one from the Alexandria database"}, "ground_state": {"method": "r²SCAN", "program": "our DFT code", "energy_above_hull_meV_per_atom": 26, "magnetic_order": "none"}, "run_times": {"this_property": ["Our DFT code, r²SCAN single point with Bader charges (5 atoms, 864 k-points): 28 s on 4 vCPUs (AMD EPYC)."]}}